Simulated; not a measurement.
{"formula": "Zn0.633Sn0.367O", "space_group": "P6_3mc", "property": "random alloy", "of": {"alloy": "Zn1-xSnxO", "x": 0.367}, "method": {"name": "r²SCAN on a special quasirandom cell of 120 atoms, at 0 K and without the entropy of mixing; the gap is HSE06's without spin–orbit coupling, self-consistent on one k-point, plus what a dense mesh adds in the end members, and with degenerate band edges averaged", "program": "The DFT code, and icet 4.0 for the arrangement", "known_error": "In our tests on 31 oxides and halides of Zn, Cd, Ga, In, Ge, Sn or Sb, HSE06's gap was nearly always narrower than the measured one, by 0.55 eV on average."}, "notes": ["The distances are means over each shared site's 4 nearest atoms in the structure that is given, and leave out any bond that the cell has formed since.", "The formation energy is relative to hcp Zn, grey Sn and O₂ molecules.", "Our list of phases has no other structure of this formula, so none was compared.", "Coordinates of k are in the reciprocal axes of the conventional cell."], "caution": "Some of these results are doubtful; see the notes after them.", "values": {"band_gap_eV": 1.9, "band_gap_with_spin_orbit_eV": 1.89, "gap_type": null, "bowing_at_this_x_eV": null, "end_members_gaps_in_this_structure_eV": {"ZnO": 2.53}, "mixing_energy_meV_per_atom": -61.2, "interaction_parameter_eV_per_shared_site": -0.527, "formation_energy_eV_per_atom": -1.389, "density_g_per_cm3": 5.92, "volume_Å3_per_atom": 14.15, "volume_above_vegards_law_percent": -2.2, "mean_lengths_of_the_given_structures_bonds_Å": {"Zn–O": 2.03, "Sn–O": 2.47}}, "structure": {"cell": {"a": 3.505, "c": 5.345}, "sites": [[{"Zn": 0.633, "Sn": 0.367}, "2b", "1/3", "2/3", 0], ["O", "2b", "1/3", "2/3", 0.3701]], "relaxed_in": "r²SCAN", "starting_structure": "one between the relaxed ZnO and SnO, both begun in the structure of ZnO, which is a measured one from the Crystallography Open Database"}, "ground_state": {"method": "r²SCAN", "program": "dft", "energy_above_hull_meV_per_atom": 162}, "notes_on_the_results": {"notes": ["The cell didn't keep the structure that is given, since its atoms moved up to 1.8 Å from their sites, the atoms of one kind of site moved 0.42 Å together and it was strained by 6%, so its values are those of a distorted form.", "The valence top has only 6% of its weight near k = (0.5, 0, 0.36) and the conduction bottom has only 7% of its weight near k = (0.5, 0, 0.36), unlike an end member's, so the gap counts as neither direct nor indirect. It may be narrower in a larger cell.", "The bowing has no value, since the end members' structures differ too much. Taken as they stand, the gaps would give 18.75 eV.", "That figure is of the gap near k = (0.5, 0, 0.36), which is 8.59 eV in ZnO and 2.22 in SnO.", "In the form that it relaxes to, SnO has a gap of 1.61 eV.", "SnO keeps this space group, but differs much from ZnO in its atoms' places or its cell's shape, and the mixing energy and Vegard's law are taken from that form.", "By a learned potential, SnO would distort in this structure and gain 425 meV per atom. Its energy and volume leave that out, while the alloy's cell was free to distort, so the mixing energy may be too low, and the departure from Vegard's law may be the distortion's.", "Among measured and predicted phases the hull is of ZnO (P6_3mc), SnO2 (P4_2/mnm) and Sn, and lies 223 meV per atom below those end members.", "The structure is the supercell's average, in ZnO's symmetry, and the atoms lie up to 1.79 Å from its sites. A learned potential took the relaxation's first steps, and DFT finished it."]}, "run_times": {"this_property": ["r²SCAN single point, 7 runs (4 atoms): from 5 s (1,008 k-points) to 12 s (240 k-points) on 4 vCPUs, summing to 50 s.", "r²SCAN relaxation, 5 runs (4 atoms): from 5 s (245 k-points, 4 steps) to 10 s (196 k-points, 9 steps) on 4 vCPUs, summing to 38 s.", "r²SCAN relaxation (120 atoms, 2×2×2 k-mesh, 9 steps): 3.4 min on 16 vCPUs (AMD EPYC).", "r²SCAN single point with band energies, 8 runs (4 atoms): from 4 s (245 k-points, bands at 3 k-points) to 8 s (30 k-points, bands at 4 k-points) on 4 vCPUs, summing to 49 s.", "r²SCAN single point with band energies (120 atoms, 1 k-point, bands at 16 k-points): 1.7 min on 16 vCPUs (AMD EPYC).", "The learned potential PET-MAD, first guess at the structure, which DFT may not use (4 atoms): 13 s on 4 vCPUs (AMD EPYC).", "The learned potential PET-MAD, relaxations of the shaken end members, with the choice of their supercell (120 atoms): 5.0 min on 4 vCPUs (AMD EPYC).", "HSE06 single point with band energies, 4 runs (4 atoms, bands at 4 k-points): from 10 s (30 k-points) to 17 s (245 k-points) on 16 vCPUs (AMD EPYC), summing to 53 s.", "icet and the learned potential PET-MAD, search for a special quasirandom structure, and its relaxation to start DFT from (120 atoms): 4.0 min on 4 vCPUs (AMD EPYC).", "r²SCAN+SOC single point with band energies, 2 runs (4 atoms, 30 k-points, bands at 4 k-points): 9 s each on 4 vCPUs (AMD EPYC).", "HSE06 single point with unfolded bands (120 atoms, 1 k-point, bands at 4 k-points): 65 min on 16 vCPUs (AMD EPYC).", "Together these used 20 vCPU-hours.", "Its runs, timed or not, include those on its pure end members."]}}